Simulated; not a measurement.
{"formula": "HgCd2Te3", "space_group": "Cmc2_1", "property": "large polarons", "method": {"name": "r²SCAN+rVV10, by Fröhlich's model and Feynman's solution of it, from the band masses, the Born charges and the vibrations at Γ, with the response to a field in r²SCAN", "program": "dft", "known_error": "In our tests on six simple semiconductors and halides, the electrons' coupling lay within 20% of the value that follows from measurements in five (listed by Devreese, arXiv:cond-mat/0004497) and was half of it in CuCl (whose measured phonon we took from memory), and holes, edges of d or f bands and compounds of Pb, Bi or Po weren't tested."}, "notes": ["Spin–orbit coupling is left out. Where an edge is made of the levels of Hg or Te, other than s levels, it can change that carrier's mass severalfold, and the other values change with the mass.", "Masses are in electron masses, at the polar phonons' energy from each band edge, and α is the Fröhlich coupling. The model leaves out short-range forces, which can trap a carrier whatever its α.", "The remaining notes are on the crystal's structure and ground state.", "The ground state's two gaps alone don't show whether spin–orbit coupling has inverted the bands.", "Without spin–orbit coupling, a narrow gap in r²SCAN+rVV10 of a compound of Sb, Te, Hg or Tl can be too wide as well as too narrow.", "With spin–orbit coupling a gap in r²SCAN+rVV10 is usually too narrow, unless the bands are inverted, so it needn't be nearer the real one than the gap without."], "caution": "Some of these results are doubtful; see the notes after them.", "structure": {"cell": {"a": 13.802, "b": 7.971, "c": 7.563}, "sites": [["Hg", "4a", 0, 0.1668, 0], ["Cd", "8b", 0.1669, 0.3333, 0.4988], ["Te", "4a", 0, 0.167, 0.374], ["Te", "8b", 0.1669, 0.3338, 0.8723]], "relaxed_in": "r²SCAN+rVV10", "starting_structure": "a calculated one from the Open Quantum Materials Database"}, "values": {"electron_frohlich_coupling": null, "electron_polaron_binding_meV": null, "electron_polaron_mass_m_e": null, "hole_frohlich_coupling": null, "hole_polaron_binding_meV": null, "hole_polaron_mass_m_e": null, "mean_longitudinal_polar_phonon_meV": null}, "ground_state": {"method": "r²SCAN+rVV10", "program": "dft", "energy_above_hull_meV_per_atom": 8, "magnetic_order": "none"}, "notes_on_the_results": {"notes": ["A polar vibration is so soft that the coupling depends on small errors in the forces. The lowest polar one lies at 20 cm⁻¹, and its kinetic energy is 52% Hg, 32% Te and 16% Cd. Adding (2.5 meV)² to the square of each vibration's energy changes the coupling by more than our limit of 8%.", "ε∞ is 8.72 and ε₀ is 12.9, and 1/ε∞ − 1/ε₀, as a mean over directions, is 0.0370. The longitudinal polar modes that screen most lie between 5 and 20 meV. One mean stands for them only roughly. Of all this, only ε∞ counts as a value.", "Electrons, at Γ: the conductivity mass is 0.058, and α uses ⟨√m⟩² = 0.058. Summed over the polar modes, α is 0.27, and with a mean phonon of 16 meV the length √(ħ/2mω) is 64.3 Å. The polaron is bound by 4.3 meV, and its mass is 0.061. None of these numbers for the electrons counts as a value, since they rest on that soft vibration.", "Holes, at Γ: the conductivity mass is 0.63, and α uses ⟨√m⟩² = 0.49, over 2 bands. Summed over the polar modes, α is 0.78, and with a mean phonon of 16 meV the length √(ħ/2mω) is 22.1 Å. The polaron is bound by 12.6 meV, and its mass is 0.76. With the band's anisotropy, the coupling is taken to add to the polaron's mass as α = 1.01 would in a round band. By direction and band, the masses run from about 0.058 to 1.1 or more, so one mass stands for them only roughly. None of these numbers for the holes counts as a value, since they rest on that soft vibration.", "The lowest vibration at Γ, at 20 cm⁻¹, is too near zero to tell whether the crystal would distort.", "With so narrow a calculated gap, ε∞ and a light band's mass can be far off, and the polarons' values with them."]}, "run_times": {"this_property": ["r²SCAN+rVV10 finite-difference Γ-point phonons with their ground state (12 atoms, 90 k-points): 3.3 min on 16 vCPUs (AMD EPYC).", "r²SCAN DFPT permittivity and Born charges with their ground state (12 atoms, 90 k-points, further k-points of its own for the field's response): 2.2 min on 16 vCPUs (AMD EPYC).", "r²SCAN+rVV10 single point with band energies (12 atoms, 60 k-points, bands at 56 k-points): 23 s on 16 vCPUs (AMD EPYC).", "Together these used 93 vCPU-minutes."]}}